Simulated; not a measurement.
{"formula": "BaRhPdSb2", "space_group": "P4/nmm", "property": "orbital make-up of the electronic states", "method": {"name": "r²SCAN, with Löwdin's projections of the states", "program": "our DFT code", "known_error": "In our tests on 61 crystals, our DFT code and VASP agreed within 0.05 eV on a centre and 1 point on a share nine times in ten, but another choice of orbitals often changes a share by 10 to 60% of itself, and typically moves a centre by 0.1 eV, or by 0.3 for an early metal's d and 0.7 for a metal's p."}, "notes": ["Our DFT code projects the states on free atoms' orbitals, made orthogonal by Löwdin's method, and our own script averages over energy, so counts and shares are approximate.", "A shell's centre is the mean energy of the middle 80% of its filled states, over all its element's atoms, and its marks are the means around their 10% and 90% points. Its count includes its share of the bonds, so a formally empty shell has one too.", "Energies are from the Fermi level, and states are counted down to −12 eV, or −17 for Ba 5p, Sb 5s and Sb 5p. A shell may have gaps between its marks, so its centre is a mean and needn't be a level. Weight in a distant band can pull a mark far out, and the centre too.", "Densities of states are of both spins, and are converged to about 5%, except beside narrow peaks and in dips. Those at the Fermi level are averaged over about 0.1 eV, so beside a steep edge they take in its tail.", "The rest of the states lies in shells that aren't named, such as most elements' outer s, or in no orbital, as between the atoms. Most metals' empty p shells aren't projected on, so their neighbours' counts and shares take in part of that weight.", "The empty d shell of Ba is projected on for the shares, and not for the counts.", "The d shell of Ba is wide enough to take in part of the neighbours' states, so its weight at the Fermi level can be too high.", "These states are calculated without spin–orbit coupling, which would split Ba 5p and Sb 5p."], "caution": "The crystal's structure or ground state is in some doubt; see the notes after the results.", "structure": {"origin_choice": 2, "cell": {"a": 4.697, "c": 10.887}, "sites": [["Ba", "2c", 0.25, 0.25, 0.2471], ["Rh", "2a", 0.75, 0.25, 0], ["Pd", "2c", 0.25, 0.25, 0.6294], ["Sb", "2b", 0.75, 0.25, 0.5], ["Sb", "2c", 0.25, 0.25, 0.8844]], "relaxed_in": "r²SCAN", "starting_structure": "a calculated one from the Open Quantum Materials Database"}, "values": {"filled_shells": {"Ba 5p": {"electrons_per_atom": 6.0, "centre_eV": -13.59, "lower_mark_eV": -13.8, "upper_mark_eV": -12.7}, "Rh 4d": {"electrons_per_atom": 8.6, "centre_eV": -2.38, "lower_mark_eV": -4.2, "upper_mark_eV": -0.9}, "Pd 4d": {"electrons_per_atom": 9.4, "centre_eV": -3.3, "lower_mark_eV": -4.7, "upper_mark_eV": -1.8}, "Sb 5s": {"electrons_per_atom": 1.7, "centre_eV": -9.76, "lower_mark_eV": -11.1, "upper_mark_eV": -4.6}, "Sb 5p": {"electrons_per_atom": 3.6, "centre_eV": -3.4, "lower_mark_eV": -5.7, "upper_mark_eV": -0.7}}, "states_at_the_fermi_level_per_eV_per_atom": 0.63, "mean_states_per_eV_per_atom_in_ranges_from_the_fermi_level": {"−1.5 to 0 eV": 0.57, "−0.3 to 0 eV": 0.69, "0 to 0.3 eV": 0.67, "0 to 1.5 eV": 0.46}, "shares_at_the_fermi_level_percent": {"Rh 4d": 40, "Sb 5p": 30, "Ba 5d": 14, "Pd 4d": 7, "Sb 5s": 3, "the rest": 6}, "states_at_the_fermi_level_per_eV_per_atom_of_its_element": {"Ba 5d": 0.45, "Rh 4d": 1.25, "Pd 4d": 0.22, "Sb 5s": 0.046, "Sb 5p": 0.48}}, "ground_state": {"method": "r²SCAN", "program": "our DFT code", "energy_above_hull_meV_per_atom": 32, "magnetic_order": "none"}, "notes_on_the_results": {"notes": ["Within 1.5 eV of the Fermi level the density of states, per eV and atom and averaged over about 0.1 eV, is highest (0.87) at the lower end of that range. Within 1.5 eV of the Fermi level it is lowest (0.30) at the upper end of that range.", "The remaining notes are on the crystal's structure and ground state.", "Another structure of this formula, one from OQMD in space group P4/nmm too but with its atoms arranged differently, lies 31 meV per atom below the crystal."]}, "run_times": {"this_property": ["Our DFT code, r²SCAN single point with density of states, 2 runs (10 atoms, 256 k-points, 1,176-point k-mesh for the density of states): 22 to 25 s each on 16 vCPUs (AMD EPYC).", "Of these, the runs added for the analysis of the shells (methods run: r²SCAN) used 6.7 vCPU-minutes.", "Of these, the runs added for the analysis of the Fermi level (methods run: r²SCAN) used 5.9 vCPU-minutes.", "A calculation may also rest on runs that weren't added for it."]}}